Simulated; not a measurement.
{"formula": "CsKCa2Bi2", "space_group": "P4mm", "property": "Bader charges", "method": {"name": "r²SCAN+rVV10, with Bader's analysis of the density", "program": "our DFT code", "known_error": "In our tests on over 100 crystals, our DFT code's and VASP's mean charges of an element differed by 0.01 e in the median, and by about 0.3 e at most, in perchlorates, where our DFT code's match a calculation with all the electrons."}, "notes": ["A Bader charge is not an oxidation state: in a salt it's usually smaller, and in an alloy it also counts how the atoms share the space.", "Our own script averages the atoms' charges, and gives any maximum of the density on a bond between two like atoms of a non-metal or metalloid to those atoms.", "The values leave out spin–orbit coupling.", "The remaining notes are on the crystal's structure and ground state.", "Without spin–orbit coupling, the gap in r²SCAN+rVV10 of a compound of Pb, Bi or Po can be far wider than the real one, as it is in PbTe and Bi₂Te₃.", "With spin–orbit coupling a gap in r²SCAN+rVV10 is usually too narrow, so it needn't be nearer the real one than the gap without."], "values": {"mean_charges_e": {"Cs": 0.66, "K": 0.77, "Ca": 1.35, "Bi": -2.07}, "mean_basin_volumes_Å3": {"Cs": 44.9, "K": 28.4, "Ca": 17.3, "Bi": 72.6}}, "structure": {"cell": {"a": 5.433, "c": 8.64}, "sites": [["Cs", "1a", 0, 0, 0], ["K", "1b", 0.5, 0.5, 0.2733], ["Ca", "2c", 0.5, 0, 0.6343], ["Bi", "1a", 0, 0, 0.4368], ["Bi", "1b", 0.5, 0.5, 0.8346]], "relaxed_in": "r²SCAN+rVV10", "starting_structure": "a calculated one from the Open Quantum Materials Database"}, "ground_state": {"method": "r²SCAN+rVV10", "program": "our DFT code", "energy_above_hull_meV_per_atom": 14, "magnetic_order": "none"}, "run_times": {"this_property": ["Our DFT code, r²SCAN+rVV10 single point with Bader charges (6 atoms, 150 k-points): 22 s on 4 vCPUs (Intel Xeon)."]}}